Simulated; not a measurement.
{"formula": "Pb2TeO5", "space_group": "C2/c", "property": "Seebeck coefficient against doping and temperature", "of": {"carriers": "holes"}, "method": {"name": "Boltzmann equation at a constant relaxation time, on HSE06's bands with spin–orbit coupling, as our own script fitted them to its levels and r²SCAN's", "program": "The DFT code and BoltzTraP2 26.3.1", "known_error": "In our only tests with gaps over 1 eV in r²SCAN, on three oxides and TiCoSb, whose gaps reach 2.2 eV, it fell short of all 14 measured coefficients, typically by a third."}, "notes": ["BoltzTraP2 interpolated the bands from 330 k-points that symmetry leaves distinct, and misses further points near the edges by about 2 meV.", "Each mass is that of one parabolic band with as many holes and the same conductivity or Seebeck coefficient.", "The values without an axis are for grains of all orientations side by side. In so low a symmetry the axes are the conductivity's principal ones, which are found anew at each doping and temperature.", "While one sign of carrier conducts, the coefficient depends on how the relaxation time changes with energy, and not on its length. The second set of values has scattering in proportion to the density of states, which in doped crystals missed measurements by more, nearly always falling short, and sometimes had the wrong sign.", "Doping only moves the Fermi level in the static crystal's bands, which is crude at 10²¹ per cm³. Phonon drag and polarons are left out, and whether the crystal can be so doped or so heated isn't calculated.", "The remaining notes are on the crystal's structure and ground state.", "The gap in r²SCAN is typically 20 to 30% too narrow, by our tests.", "With spin–orbit coupling a gap in r²SCAN is usually too narrow, so it needn't be nearer the real one than the gap without."], "caution": "Some of these results are doubtful; see the notes after them.", "values": {"net_doping_per_cm3": [1e+18, 1e+19, 1e+20, 1e+21], "seebeck_coefficient_microvolt_per_K": {"300 K": [594, 397, 212, 75], "600 K": [700, 502, 307, 137], "900 K": [755, 557, 360, 174]}, "seebeck_coefficient_with_scattering_by_density_of_states_microvolt_per_K": {"300 K": [520, 324, 147, 26], "600 K": [624, 426, 233, 69], "900 K": [683, 485, 289, 108]}, "seebeck_coefficient_by_axis_microvolt_per_K": {"best conducting": {"300 K": [592, 395, 209, 70], "600 K": [693, 495, 300, 128], "900 K": [747, 549, 352, 166]}, "second": {"300 K": [603, 406, 217, 77], "600 K": [706, 507, 312, 141], "900 K": [760, 562, 365, 179]}, "third": {"300 K": [587, 390, 207, 87], "600 K": [709, 511, 317, 151], "900 K": [767, 569, 372, 185]}}, "conductivity_over_relaxation_time_1e18_per_ohm_m_s": {"300 K": [0.023, 0.23, 2.2, 19], "600 K": [0.019, 0.19, 1.9, 16], "900 K": [0.016, 0.16, 1.5, 14]}, "conductivity_over_relaxation_time_by_axis_1e18_per_ohm_m_s": {"best conducting": {"300 K": [0.036, 0.36, 3.4, 27], "600 K": [0.029, 0.29, 2.8, 23], "900 K": [0.023, 0.23, 2.2, 19]}, "second": {"300 K": [0.021, 0.21, 2.1, 18], "600 K": [0.018, 0.18, 1.8, 16], "900 K": [0.015, 0.15, 1.5, 14]}, "third": {"300 K": [0.013, 0.13, 1.2, 10], "600 K": [0.011, 0.11, 1.1, 9.6], "900 K": [0.0092, 0.092, 0.91, 8.4]}}, "fermi_level_below_the_valence_band_top_eV": {"300 K": [-0.11, -0.05, 0.02, 0.14], "600 K": [-0.29, -0.17, -0.05, 0.11], "900 K": [-0.5, -0.32, -0.13, 0.07]}, "conductivity_mass_in_electron_masses": {"300 K": [1.2, 1.2, 1.3, 1.5], "600 K": [1.5, 1.5, 1.5, 1.7], "900 K": [1.8, 1.8, 1.8, 2.1]}, "seebeck_mass_in_electron_masses": {"300 K": [2.2, 2.2, 2.3, 2.6], "600 K": [2.5, 2.5, 2.5, 2.7], "900 K": [2.5, 2.5, 2.5, 2.5]}, "highest_power_factor_over_relaxation_time_1e10_W_per_m_K2_s": {"300 K": 12, "600 K": 31, "900 K": 42}, "doping_at_that_power_factor_per_cm3": {"300 K": 3e+20, "600 K": 8e+20, "900 K": 1e+21}, "seebeck_coefficient_at_that_power_factor_microvolt_per_K": {"300 K": 131, "600 K": 149, "900 K": 174}, "gap_of_these_bands_eV": 3.23}, "structure": {"cell": {"a": 13.125, "b": 5.761, "c": 7.564, "beta": 123.87}, "sites": [["Pb", "8f", 0.1587, 0.4907, 0.0026], ["Te", "4a", 0, 0, 0], ["O", "4e", 0, 0.1247, 0.25], ["O", "8f", 0.0553, 0.2978, 0.6282], ["O", "8f", 0.165, 0.1102, 0.1304]], "relaxed_in": "r²SCAN", "starting_structure": "a measured one from the Crystallography Open Database"}, "ground_state": {"method": "r²SCAN", "program": "dft", "energy_above_hull_meV_per_atom": 0, "magnetic_order": "none"}, "notes_on_the_results": {"notes": ["The bands are r²SCAN's, corrected by a fit to HSE06's own levels at 52 k-points. Near the edges the fit misses a point that is left out of it by about 8 meV, on average.", "The bands have a gap of 3.23 eV, against a gap of 2.58 eV in r²SCAN with spin–orbit coupling.", "Within 0.3 eV of their top, the valence bands have maxima at a point near k = (0.21, 0, 0.42) (2 valleys). Here k is in the reciprocal axes of the conventional cell. Near the valence band's top the fit misses one of HSE06's own levels by 30 meV, so a valley there may be only the fit's, and the holes' masses and coefficients may be well off. Valleys with a barrier of under 15 meV between them count as one.", "The highest power factor is sought among the dopings of 10¹⁷ to 10²¹ per cm³ that give the coefficient the carriers' own sign, and leave the Fermi level within 0.5 eV of the gap. At 900 K it is still rising at one of those limits."]}, "run_times": {"this_property": ["r²SCAN+SOC single point with band energies, 8 runs (16 atoms, 45 k-points): from 10 s (bands at 10 k-points) to 37 s (bands at 103 k-points) on 16 vCPUs (AMD EPYC), summing to 3.4 min.", "Gaussian-process model of a hybrid's correction to the bands, 4 runs: 2 s each on 4 vCPUs (Intel Xeon), summing to 8 s.", "HSE06+SOC single point with band energies, 4 runs (16 atoms, 3×3×3 k-mesh, light settings): from 63 s (bands at 9 k-points) to 75 s (bands at 12 k-points) on 32 vCPUs (AMD EPYC), summing to 4.7 min.", "BoltzTraP2, band interpolation and Boltzmann transport (16 atoms, 7 bands, 330 irreducible k-points): 5 s on 4 vCPUs (Intel Xeon).", "BoltzTraP2, band interpolation and search for valleys (16 atoms, 7 bands, 330 irreducible k-points): 3 s on 4 vCPUs (Intel Xeon).", "Together these used 3.4 vCPU-hours."]}}